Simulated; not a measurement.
{"formula": "CeNi2Sn", "space_group": "Pmma", "property": "band gap", "method": {"name": "HSE06, without phonons or spin–orbit coupling", "program": "dft", "known_error": "In our tests HSE06 closed several narrow gaps, of up to 0.3 eV, and an optical one of 0.75 eV. A zero can also be false where the real crystal has a lower symmetry."}, "notes": ["The remaining notes are on the crystal's structure and ground state.", "r²SCAN leaves the 4f electron of trivalent Ce at the Fermi level, which can make an insulator a metal. A partly filled 4f shell has several states in r²SCAN, and a calculation can end in one that is up to 0.1 eV per atom above the lowest.", "r²SCAN can give a metal moments that are too large, or that the real one lacks, and can choose the wrong order."], "caution": "Some of these results are doubtful; see the notes after them.", "values": {"band_gap_eV": 0.0}, "structure": {"cell": {"a": 5.256, "b": 4.083, "c": 7.031}, "sites": [["Ce", "2e", 0.25, 0, 0.2761], ["Ni", "2b", 0, 0.5, 0], ["Ni", "2e", 0.25, 0, 0.8978], ["Sn", "2f", 0.25, 0.5, 0.6745]], "relaxed_in": "r²SCAN", "starting_structure": "a calculated one from the Alexandria database"}, "ground_state": {"method": "r²SCAN", "program": "dft", "energy_above_hull_meV_per_atom": 48, "band_gap_eV": 0.0, "band_gap_with_spin_orbit_eV": 0.0, "magnetic_order": "antiferromagnetic", "kind_of_order_is_decided_in_this_method": false}, "notes_on_the_results": {"notes": ["HSE06's state is the lower of two that were found with the d or f orbitals filled differently, by 7 meV per atom.", "The remaining notes are on the crystal's structure and ground state.", "The magnetic order is undecided, since the lowest states are too close to rank with confidence."]}, "run_times": {"this_property": ["HSE06 single point with band energies (16 atoms, 54 k-points, bands at 13 k-points, spin-polarised): 44 min on 16 vCPUs (AMD EPYC).", "HSE06 single point with band energies (16 atoms, 54 k-points, bands at 13 k-points, spin-polarised): 8.6 min on 32 vCPUs (AMD EPYC).", "PBEsol+U single point, 2 runs (16 atoms, 12 k-points, spin-polarised): 17 s to 3.3 min each on 4 vCPUs (AMD EPYC).", "PBEsol+U search for the lowest filling of the orbitals (16 atoms, 12 k-points, spin-polarised, light settings): 45 s on 4 vCPUs (AMD EPYC).", "Together these used 17 vCPU-hours."]}}